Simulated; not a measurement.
{"formula": "La3RhSn", "space_group": "Pnma", "property": "relaxed structure and formation energy", "method": {"name": "r²SCAN", "program": "dft", "known_error": "On alloys and other crystals with few anions or none in our tests, it missed measured formation enthalpies by 0.05 eV per atom and volumes by 1.5% on average. Its competing phases and elements may have used any of our builds. Put on one zero, their energies agreed within 0.13 meV per atom in nine of ten, but about one magnetic run in fifty ended in another state."}, "notes": ["DFT took every step of the relaxation. No distortion of lower symmetry was looked for, except any that an order of spins or orbitals brings, so the crystal may be unstable against one.", "The values with spin–orbit coupling rest on a further run, with no atom moved. All the others leave it out.", "The hull is built from a list of measured and predicted phases of these elements, in the same method. Most of those were relaxed by a learned potential and then loosely by DFT, which in a few left the potential's cell as it was.", "In our tests the cohesive energies of 22 transition metals missed by 0.4 eV per atom on average, and a compound carries its elements' errors in proportion.", "The states at the Fermi level are averaged over about 0.1 eV.", "A label such as La1 counts that element's sites, in the structure's order.", "The formation energy is relative to double hcp La, fcc Rh and grey Sn.", "r²SCAN puts grey tin, the reference for Sn, about 0.1 eV per atom too far below white tin, the metal (against the real difference in Mehl et al., arXiv:2010.07168). So a metal's formation energy can be about 0.1 eV too high for each Sn atom, as our fit to measured intermetallics also finds, with a wide scatter. That changes its energy above the hull only where elemental Sn is a competing phase."], "caution": "Some of these results are doubtful; see the notes after them.", "structure": {"cell": {"a": 8.469, "b": 4.737, "c": 15.312}, "sites": [["La", "4c", 0.0274, 0.25, 0.1068], ["La", "4c", 0.1439, 0.25, 0.5091], ["La", "4c", 0.3092, 0.25, 0.7868], ["Rh", "4c", 0.1699, 0.25, 0.9396], ["Sn", "4c", 0.4113, 0.25, 0.1752]], "relaxed_in": "r²SCAN", "before_relaxation": {"source": "a calculated one from the Alexandria database", "space_group": "Pnma", "cell": {"a": 8.446, "b": 4.738, "c": 15.287}, "sites": [["La", "4c", 0.0223, 0.25, 0.1076], ["La", "4c", 0.1436, 0.25, 0.5109], ["La", "4c", 0.3143, 0.25, 0.7842], ["Rh", "4c", 0.1736, 0.25, 0.9411], ["Sn", "4c", 0.4089, 0.25, 0.1745]]}}, "values": {"formation_energy_eV_per_atom": -0.809, "energy_above_hull_meV_per_atom": 4, "cohesive_energy_eV_per_atom": 4.91, "band_gap_eV": 0.0, "states_at_fermi_level_per_eV_per_atom": 0.74, "unenhanced_sommerfeld_coefficient_mJ_per_K2_per_mol_of_atoms": 1.74, "density_g_per_cm3": 6.9, "volume_Å3_per_atom": 30.72, "magnetic_order": "none", "formation_energy_with_spin_orbit_eV_per_atom": -0.809, "band_gap_with_spin_orbit_eV": 0.0, "states_at_fermi_level_with_spin_orbit_per_eV_per_atom": 0.74, "dimensions_of_bonding": 3, "is_polar": false, "nearest_neighbours_Å": {"La–Rh": 2.62, "La–Sn": 3.4}, "neighbours": {"La1": "3 Rh (1 at 2.83 and 2 at 2.98 Å), 2 Sn at 3.42 and 3.48 Å and 9 La at 3.70 to 4.06 Å", "La2": "2 Rh at 3.04 Å (102° apart), 5 La (2 at 3.41, 1 at 3.70 and 2 at 3.95 Å) and 3 Sn (1 at 3.44 and 2 at 3.51 Å)", "La3": "1 Rh at 2.62 Å, 4 Sn (2 at 3.40 and 2 at 3.47 Å) and 2 La at 3.89 Å", "Rh": "6 La at 2.62 to 3.04 Å [octahedron, uneven bonds, angles 76 to 105°]", "Sn": "9 La at 3.40 to 3.51 Å"}, "lowest_mixture_of_other_formulas": [{"formula": "La5RhSn2", "space_group": "Pbam", "share_of_atoms": 0.8, "formation_energy_eV_per_atom": -0.812, "structure_is_from": "Alexandria"}, {"formula": "LaRh", "space_group": "P6_3/mmc", "share_of_atoms": 0.2, "formation_energy_eV_per_atom": -0.812, "structure_is_from": "Alexandria"}], "energy_above_that_mixture_meV_per_atom": 4}, "notes_on_the_results": {"notes": ["Started from a learned potential's guess instead, DFT relaxes the crystal into another form, which isn't clearly lower.", "Another structure of this formula, one from Alexandria in space group Pnma too but with its atoms arranged differently, lies 6 meV per atom above the crystal.", "No lower state came from starting with parallel or opposed spins."]}, "run_times": {"relaxation_and_ground_state": ["The learned potential PET-MAD, first guess at the structure, which DFT may not use (20 atoms): 19 s on 4 vCPUs (AMD EPYC).", "r²SCAN single point, 4 runs (20 atoms): from 30 s (60 k-points, light settings) to 1.7 min (16 k-points, spin-polarised) on 4 vCPUs (Intel Xeon), summing to 4.2 min.", "r²SCAN single point, 28 runs (20 atoms): from 18 s to 51 s (both of those: 60 k-points, spin-polarised, light settings) on 16 vCPUs, summing to 12 min.", "r²SCAN relaxation, 3 runs (20 atoms): from 19 s (24 k-points, 5 steps) to 43 s (64 k-points, 6 steps) on 16 vCPUs (AMD EPYC), summing to 90 s.", "r²SCAN single point with band energies (20 atoms, 72 k-points, bands at 98 k-points): 54 s on 16 vCPUs (AMD EPYC).", "r²SCAN single point with density of states (20 atoms, 30 k-points, 240-point k-mesh for the density of states): 24 s on 16 vCPUs (AMD EPYC).", "r²SCAN+SOC single point with density of states (20 atoms, 30 k-points, 240-point k-mesh for the density of states): 4.7 min on 16 vCPUs (Intel Xeon).", "Together these used 5.6 vCPU-hours."]}}